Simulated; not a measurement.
{"step": "SiI2N(CH3)2* → SiIN(CH3)2* + I*", "face": "tetragonal MoSi₂(112)", "about": "Part of a network of reactions for the thermal atomic layer deposition of MoSi2 on itself. The slab was cut from the crystal at rev-vdW-DF2's lattice (a = 3.215, c = 7.867 Å), and is 8.3 Å thick, with its lowest 57% of atoms held and Si outermost. In rev-vdW-DF2 it had the lowest surface energy of 19 endings of 9 low-index faces that aren't polar, each in its smallest cell, at chemical potentials midway between those of the film's equilibria with its two neighbouring solids. In rev-vdW-DF2's tests of this slab with Cl, CO and an adatom, a finer k-mesh than the energies' moved an energy of adsorption by up to 0.02 eV (1.8%), a wider cell (where the site was the same) by 0.03 eV (2.3%), and more held layers by 0.09 eV (7.4%), where the percentages are of those energies' mean size. Its outer atoms shift off their symmetric places, in patterns that lie within 0.02 eV a cell of one another. The film is taken to be this form of the crystal, though it may grow in another, or be amorphous.", "method": "Plane-wave PAW DFT in our DFT code. rev-vdW-DF2 made the structures and vibrations, from starts that learned potentials proposed, and r²SCAN+rVV10, optB88-vdW and RPBE are single points on those structures. optB88-vdW is close kin to rev-vdW-DF2, so their agreement shows little, and RPBE has no dispersion, so it binds large fragments too weakly. A star marks what is adsorbed. Each fragment is alone in its cell on a clean face, where a film that grows is crowded and rough. Energies are electronic, with no zero-point energy unless they say so. The slab is Mo24Si60, with its lowest 48 atoms held, in a cell of 1.24 nm² by 25 Å, with a dipole correction. Its k-mesh is 2×2 shifted for structures and 3×3 for energies, which are extrapolated from a Gaussian smearing of 0.2 eV. Each energy had a search for lower electronic states. rev-vdW-DF2's also tested for a magnet, and the other methods have spin only where it found one. Wavenumbers are with the slab held still, so by the reduced mass the stretch of a bond to one of its atoms is too low, by up to about half where that atom is much the lighter. Reactants and products are each at their lowest found, and apart, from runs that aren't among those timed here. Atoms count as bonded within 1.22 times the sum of their covalent radii plus 0.1 Å, and hollows of different stacking aren't told apart.", "search": "The learned potential PET-MAD began 18 scans and 40 guesses with the bonds half made, and refined the lowest, which it also tried at 24 other places. Another learned potential climbed from 32 copies of the lowest tops. DFT tried 3 of the lowest paths, and a lower one may exist. Moves between sites and conformers are taken to be faster than the step. One calculator jumped between all these structures, which is the likely cause of any warning on its trajectory's energy.", "known_errors": ["Against 15 barriers of small molecules on Ru, Rh, Ir and NiAl, derived from measurements (three are those of functionals that match molecular beams, one of them RPBE), the mean absolute error was 0.41 eV (46% of the mean size) in rev-vdW-DF2, 0.50 (55%) in r²SCAN+rVV10, 0.35 (39%) in optB88-vdW and 0.16 (18%) in RPBE. On average rev-vdW-DF2 put the 7 from the gas 0.56 eV (77%) too low, the 5 splittings on the surface 0.29 eV (31%) too low and the 3 recombinations 0.28 eV (22%) too high. In rev-vdW-DF2, 29 differences between them of over 0.2 eV (0.87 on average) were 58% off, and 86% had the right sign. So rev-vdW-DF2 missed our pass mark (0.2 eV and 25%, with differences under 50% off and 85% right in sign). RPBE met it. Trends between faces are barely tested. No measured case had a halogen, a precursor or a large ligand, or was on Mo or a silicide.", "A random 162 steps were searched again on PET-MAD alone, about three times as hard and from another seed. In rev-vdW-DF2 its top was over 0.1 eV lower (about 14% of a typical barrier) in 24, and that much higher in 11. Only 10 of the lower ones were converged saddles that lead to the products, and those were at most 0.5 eV lower.", "As a test of the program alone, VASP made r²SCAN+rVV10 single points on the same structures for 1099 steps of smaller fragments without spin. Its barriers differed from our DFT code's by a mean 0.004 eV (0.6% of their mean size), and by at most 0.03."], "outcome": "The top is a saddle that was converged on DFT's forces, with a negative curvature along its mode. DFT relaxations from its two sides gave the structures before and after it. Those could stop at 0.05 eV/Å, so either may be a shelf and no true minimum.", "top_above_the_reactants_eV": {"rev-vdW-DF2": 0.03, "r²SCAN+rVV10": 0.04, "optB88-vdW": 0.03, "RPBE": 0.04, "range": "0.01 eV, of values near zero (0.01 eV without RPBE)"}, "reaction_energy_eV": {"rev-vdW-DF2": -0.26, "r²SCAN+rVV10": -0.33, "optB88-vdW": -0.28, "RPBE": -0.51, "range": "0.25 eV, 72% of their mean size (0.07 eV without RPBE)", "signs": "agree"}, "rates": {"about": "By transition-state theory, at kT/h over the highest in free energy of the top and the two sides, with no tunnelling, diffusion or count of equivalent paths. Where two fragments meet, a constant is per site, and is to be multiplied by both coverages. The adsorbate's atoms vibrate harmonically on a rigid slab, with imaginary modes and those under 50 cm⁻¹ raised to that, which understates the entropy of what is loosely bound.", "°C": [200, 300, 400], "forward": {"rev-vdW-DF2_zero_point_change_to_the_top_eV": -0.01, "rev-vdW-DF2_prefactor_over_the_top_at_300_°C_per_s": "2.1e+12", "log10_rate_constant_per_s": {"rev-vdW-DF2": [12.1, 12.1, 12.2], "r²SCAN+rVV10": [11.9, 12.0, 12.1], "optB88-vdW": [12.0, 12.1, 12.1], "RPBE": [12.0, 12.1, 12.1], "range": [0.2, 0.1, 0.1], "range_without_RPBE": [0.2, 0.1, 0.1]}}, "backward": {"rev-vdW-DF2_zero_point_change_to_the_top_eV": -0.01, "rev-vdW-DF2_prefactor_over_the_top_at_300_°C_per_s": "1.3e+12", "log10_rate_constant_per_s": {"rev-vdW-DF2": [9.0, 9.6, 10.0], "r²SCAN+rVV10": [8.2, 8.9, 9.4], "optB88-vdW": [8.8, 9.4, 9.8], "RPBE": [6.4, 7.4, 8.1], "range": [2.6, 2.2, 1.9], "range_without_RPBE": [0.8, 0.7, 0.6]}}}, "in_rev-vdW-DF2": {"apart": {"SiI2N(CH3)2*": "N to 1 Si; Si to 1 Mo and 1 Si; I to 1 Si", "SiIN(CH3)2*": "N to 1 Si; Si to 1 Mo and 2 Si", "I*": "I to 1 Si"}, "along_the_path": {"before": {"eV_against_the_top_on_the_structures_mesh": -0.01, "parting_Si10–I11_Å": 2.59, "bonded": "N to 1 Si; Si to 1 Mo and 2 Si"}, "top": {"eV_against_the_top_on_the_structures_mesh": 0.0, "parting_Si10–I11_Å": 2.69, "bonded": "N to 1 Si; Si to 1 Mo and 3 Si; I to 1 Si"}, "after": {"eV_against_the_top_on_the_structures_mesh": -0.29, "parting_Si10–I11_Å": 3.87, "bonded": "N to 1 Si; Si to 1 Mo and 2 Si; I to 1 Si"}}, "at_the_top": {"bonds_to_the_slab_Å": {"N5–Si(s)": [1.97], "Si10–Mo(s)": [2.46], "Si10–Si(s)": [2.75, 2.87, 2.92], "I11–Si(s)": [2.99]}, "own_bonds_Å": {"C1–N5": 1.49, "N5–C6": 1.49, "N5–Si10": 1.92, "Si10–I11": 2.69, "Si10–I12": 2.53}, "bader_charge_e": -0.47, "bader_charges_e": {"C1": 0.28, "N5": -1.5, "C6": 0.27, "Si10": 1.11, "I11": -0.39, "I12": -0.44}, "work_function_eV": {"clean": 4.58, "with_it": 4.09}, "d_band_centre_of_the_bonded_atoms_when_clean_eV": -0.28, "largest_move_of_a_slab_atom_Å": 0.29, "wavenumbers_cm-1": "5 37 44 64 67 102 108 160 191 207 230 242 274 319 352 374 464 505 871 996 1070 1091 1140 1199 1383 1410 1417 1419 1439 1442 2932 2935 3001 3010 3027 3035", "structure_Å": "C1 0.00 0.00 2.76; H2 0.97 0.52 2.75; H3 -0.37 -0.07 3.79; H4 0.13 -1.01 2.35; N5 -0.97 0.77 1.93; C6 -1.11 2.13 2.51; H7 -1.52 2.06 3.53; H8 -0.12 2.61 2.53; H9 -1.79 2.74 1.89; Si10 -2.56 -0.15 1.38; I11 -2.60 -2.49 2.71; I12 -4.38 0.91 2.79; Si(s) -0.37 0.87 0.05; Mo(s) -2.43 -0.50 -1.06; Si(s) -3.25 1.90 -0.50; Si(s) -3.73 -2.41 -0.05"}}, "doubts": ["Some of these results are doubtful; see the notes after them."], "notes_on_the_results": {"doubts": ["On a rigid slab the saddle has no imaginary mode, so its lowest one is left out of the rates."]}, "run_times": ["a search for a fragment's poses with the learned potential PET-MAD (96 atoms): 599 s on 16 vCPUs (AMD EPYC).", "a search for a step's saddles with the learned potential PET-MAD (96 atoms): 453 s on 16 vCPUs (AMD EPYC).", "rev-vdW-DF2 search for a saddle and its ends in our DFT code, with the learned potential PET-MAD choosing the steps, 2 runs (96 atoms): 411 to 655 s each on 16 vCPUs (AMD EPYC).", "rev-vdW-DF2 relaxation of a slab in our DFT code (84 atoms): 23 s on 16 vCPUs (AMD EPYC).", "rev-vdW-DF2 single point on a slab in our DFT code, with a search for lower electronic states, 3 runs (84 to 96 atoms): 16 to 305 s each on 16 vCPUs (AMD EPYC).", "r²SCAN+rVV10 single point on a slab in our DFT code, with a search for lower electronic states, 2 runs (84 to 96 atoms): 92 to 159 s each on 16 vCPUs (AMD EPYC).", "optB88-vdW single point on a slab in our DFT code, with a search for lower electronic states, 2 runs (84 to 96 atoms): 29 to 56 s each on 16 vCPUs (AMD EPYC).", "RPBE single point on a slab in our DFT code, with a search for lower electronic states, 2 runs (84 to 96 atoms): 41 to 53 s each on 16 vCPUs (AMD EPYC).", "searches for saddles and their ends with a learned potential, and not DFT (96 atoms): 21 s on one shared H100.", "rev-vdW-DF2 force constants of an adsorbate by finite differences in our DFT code, 2 runs (96 atoms): 518 to 658 s each on 16 vCPUs (AMD EPYC)."]}